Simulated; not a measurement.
{"formula": "Ca6ThTe8", "space_group": "Fm-3m", "property": "refractive index and optical absorption", "method": {"name": "r²SCAN with spin–orbit coupling, by independent particles, with the shift that would give HSE06's gap without the coupling, and without excitons, local fields or phonons", "program": "dft", "known_error": "In our tests it missed 15 measured gaps of compounds of Tl, Pb or Bi by 0.4 eV on average, mostly too low, and eight refractive indices were 4% too high."}, "notes": ["Each transition is smeared by 0.1 eV, which limits how well an onset is placed.", "The onsets share the error of HSE06's gap. In our tests on 150 semiconductors to which it gave 1 to 4 eV, HSE06 missed the measured gap by 0.3 eV on average, and was up to about 1 eV too narrow in ionic ones.", "The remaining notes are on the crystal's structure and ground state.", "The gap in r²SCAN+rVV10 is typically 20 to 30% too narrow, by our tests.", "With spin–orbit coupling a gap in r²SCAN+rVV10 is usually too narrow, so it needn't be nearer the real one than the gap without."], "caution": "Some of these results are doubtful; see the notes after them.", "values": {"refractive_index_at_long_wavelengths": 2.51, "electronic_permittivity": 6.29, "refractive_index_at_589_nm": 2.79, "abbe_number": null, "onset_of_direct_absorption_at_1_per_μm_eV": 2.46, "onset_above_band_gap_eV": 0.62, "onset_of_direct_absorption_at_10_per_μm_eV": 2.82, "direct_absorption_at_589_nm_per_μm": 0.25, "efficiency_of_an_ideal_solar_cell_0.5_μm_thick_by_direct_absorption_percent": 12.8}, "structure": {"cell": {"a": 12.689}, "sites": [["Ca", "24d", 0, 0.25, 0.25], ["Th", "4a", 0, 0, 0], ["Te", "8c", 0.25, 0.25, 0.25], ["Te", "24e", 0.2481, 0, 0]], "relaxed_in": "r²SCAN+rVV10", "starting_structure": "a calculated one from the Alexandria database"}, "ground_state": {"method": "r²SCAN+rVV10", "program": "dft", "energy_above_hull_meV_per_atom": 21, "magnetic_order": "none"}, "notes_on_the_results": {"notes": ["Every transition is moved up by 0.29 eV, which without the coupling would make the least direct gap 2.12 eV, as in HSE06. The coupling narrows r²SCAN's least direct gap by 0.29 eV, to 1.54 eV, which the shift makes 1.83 eV. It narrows r²SCAN's band gap by 0.29 eV, and the same change turns the 2.12 eV in HSE06 into 1.83 eV.", "Direct absorption that is under 1 per μm, but can still matter in a thick piece, begins at the least direct gap of 1.83 eV.", "Up to 9 eV, the mean ε₂, smoothed by 0.1 eV, has peaks of 7.9 at 4.4 eV and 8.9 at 6.1 eV.", "Light of 589 nm lies above the direct gap, so the index there is the real part of a complex one, which we haven't tested and which can change fast with the wavelength. The index rises by 0.3328 from 656 to 486 nm, for an Abbe number of 5.4, which doesn't count, since the crystal absorbs at or near those wavelengths.", "Sunlight (AM1.5G) offers 18.7 mA/cm² above the band gap of 1.83 eV, of which a film 500 nm thick on a mirror, with no reflection at its front, absorbs 9.2. With only the radiative loss of a perfect absorber with that gap, a film's efficiency would be 12.8%.", "Without the coupling, by the same functional and shift, absorption would reach 1 per μm at 2.58 eV, which is 0.46 eV above its band gap of 2.12 eV; the index at 589 nm would be 2.76; a film's efficiency would be 11.3%."]}, "run_times": {"this_property": ["r²SCAN single point, 2 runs (15 atoms): 18 s (3×3×3 k-mesh) and 19 s (5×5×5 k-mesh) on 4 vCPUs (Intel Xeon).", "r²SCAN single point with band energies, 2 runs (15 atoms, 3×3×3 k-mesh): 19 s (bands at 2 k-points) and 40 s (bands at 22 k-points) on 4 vCPUs (Intel Xeon).", "HSE06 single point with band energies (15 atoms, 3×3×3 k-mesh, bands at 3 k-points): 81 s on 16 vCPUs (Intel Xeon).", "r²SCAN+SOC single point with band energies (15 atoms, 3×3×3 k-mesh, with a search for the band edges over many further k-points): 18 s on 16 vCPUs (Intel Xeon).", "r²SCAN+SOC single point with independent-particle optics (15 atoms, 4×4×4 k-mesh, 20×20×20 k-mesh for the optics, 460 bands): 27 min on 16 vCPUs (Intel Xeon).", "r²SCAN single point with independent-particle optics (15 atoms, 4×4×4 k-mesh, 20×20×20 k-mesh for the optics, 230 bands): 2.6 min on 16 vCPUs (Intel Xeon).", "r²SCAN single point with independent-particle optics (15 atoms, 4×4×4 k-mesh, 230 bands, k·p interpolation between the k-points): 2.4 min on 4 vCPUs (Intel Xeon).", "Together these used 8.6 vCPU-hours."]}}